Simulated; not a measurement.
{"formula": "Mg2AgGa", "space_group": "P4/mmm", "property": "electric field gradients and quadrupole couplings", "method": {"name": "r²SCAN", "program": "dft", "known_error": "In our tests on 74 crystals, 83 quadrupole couplings of various elements lay typically 10% from the measured ones, and within 25% four times in five, though small ones can be far off."}, "notes": ["The gradients are for atoms at rest. Vzz is the tensor's principal value of largest size. A coupling is the size of eQVzz/h, for the isotope's tabulated quadrupole moment Q (Stone, IAEA, INDC(NDS)-0833, 2021)."], "caution": "Some of these results are doubtful; see the notes after them.", "structure": {"cell": {"a": 4.71, "c": 3.288}, "sites": [["Mg", "2e", 0, 0.5, 0.5], ["Ag", "1a", 0, 0, 0], ["Ga", "1c", 0.5, 0.5, 0]], "relaxed_in": "r²SCAN", "starting_structure": "a calculated one from the Alexandria database"}, "values": {"sites": {"Mg": {"Vzz_1e21_V_per_m2": -0.34, "asymmetry": 0.81, "isotope": "25Mg", "quadrupole_coupling_size_MHz": 1.65, "highest_NQR_line_MHz": 0.451}, "Ag": {"Vzz_1e21_V_per_m2": -2.04, "asymmetry": 0.0}, "Ga": {"Vzz_1e21_V_per_m2": 0.87, "asymmetry": 0.0, "Vzz_axis": "along c", "isotope": "69Ga", "quadrupole_coupling_size_MHz": 3.58, "highest_NQR_line_MHz": 1.79}}}, "ground_state": {"method": "r²SCAN", "program": "dft", "energy_above_hull_meV_per_atom": 29, "magnetic_order": "none"}, "notes_on_the_results": {"notes": ["At Ga, a coarser mesh of k-points changes the gradient by 15%.", "By Löwdin's projections, Ga's p orbital along the axis of Vzz holds 0.93 electrons, and the two across it 1.17 each on average. These counts move charge from anions to cations, so they compare only between sites with like neighbours, and to about 0.03 electron. In our tests such counts followed large changes of a gradient, but not always those of about 10%.", "At Mg and Ag, a coarser mesh of k-points may change the gradient by up to a quarter, or by 0.04 × 10²¹ V/m² where it is small.", "Where the asymmetry is near 1, Vzz's sign and axis say little."]}, "run_times": {"this_property": ["r²SCAN single point with electric field gradients (4 atoms, 13,294 k-points): 14 s on 16 vCPUs (AMD EPYC).", "r²SCAN single point with electric field gradients (4 atoms, 5,408 k-points): 12 s on 4 vCPUs (AMD EPYC).", "r²SCAN single point (4 atoms, 2,880 k-points): 19 s on 4 vCPUs (AMD EPYC).", "Together these used 5.8 vCPU-minutes."]}}